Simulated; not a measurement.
{"formula": "Ca2MgPd4As3", "space_group": "P-4m2", "property": "Bader charges", "method": {"name": "r²SCAN, with Bader's analysis of the density", "program": "our DFT code", "known_error": "In our tests on over 100 crystals, our DFT code's and VASP's mean charges of an element differed by 0.01 e in the median, and by about 0.3 e at most, in perchlorates, where our DFT code's match a calculation with all the electrons."}, "notes": ["Sites are numbered by element in the order of the structure's list, and are given only where an element's atoms differ by 0.05 e or more.", "A Bader charge is not an oxidation state: in a salt it's usually smaller, and in an alloy it also counts how the atoms share the space.", "Our own script averages the atoms' charges, and gives any maximum of the density on a bond between two like atoms of a non-metal or metalloid to those atoms.", "Electrons between the atoms, as in an electride, count as an atom's unless the density has a maximum there."], "values": {"mean_charges_e": {"Ca": 1.44, "Mg": 1.57, "Pd": -0.67, "As": -0.58}, "charges_of_unlike_sites_e": {"Pd1": -0.3, "Pd2": -0.29, "Pd3": -1.05, "As1": -0.82, "As2": -0.47}, "mean_basin_volumes_Å3": {"Ca": 13.9, "Mg": 6.2, "Pd": 22.3, "As": 22.3}}, "structure": {"cell": {"a": 4.151, "c": 11.017}, "sites": [["Ca", "2g", 0, 0.5, 0.2664], ["Mg", "1a", 0, 0, 0], ["Pd", "1c", 0.5, 0.5, 0.5], ["Pd", "1d", 0, 0, 0.5], ["Pd", "2g", 0, 0.5, 0.8548], ["As", "1b", 0.5, 0.5, 0], ["As", "2g", 0, 0.5, 0.6348]], "relaxed_in": "r²SCAN", "starting_structure": "a calculated one from the Alexandria database"}, "ground_state": {"method": "r²SCAN", "program": "our DFT code", "energy_above_hull_meV_per_atom": 64, "magnetic_order": "none"}, "run_times": {"this_property": ["Our DFT code, r²SCAN single point with Bader charges (10 atoms, 432 k-points): 43 s on 4 vCPUs (AMD EPYC)."]}}